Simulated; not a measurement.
{"layers_of": "acac", "formula": "C5H7O2", "series": "Only the coverage changes.", "abbreviations": {"acac": "acetylacetonate, C5H7O2"}, "face": "Ni(111)", "about": "Part of a network of reactions for the thermal atomic layer deposition of Ni on itself. The slab was cut from the crystal at rev-vdW-DF2's lattice (a = 3.497 Å), and is 6.1 Å thick, with its lowest 50% of atoms held. It's a magnet in rev-vdW-DF2, with up to 0.7 μB on an atom, and the learned potentials that proposed its structures take no spin. In rev-vdW-DF2's tests of this slab with Cl, CO and an adatom, a finer k-mesh than the energies' moved an energy of adsorption by up to 0.01 eV (0.8%), a wider cell (where the site was the same) by 0.007 eV (0.4%), and more held layers by 0.01 eV (0.6%), where the percentages are of those energies' mean size. r²SCAN+rVV10 makes the clean slab a stronger magnet than rev-vdW-DF2 does (0.81 μB an atom against 0.65), and can stand apart on it: counted from CH₄ and H₂, it puts a C atom 0.48 eV higher, against at most 0.13 on the pure metals without spin.", "method": "Plane-wave PAW DFT in our DFT code. rev-vdW-DF2 made the structures and vibrations, from starts that learned potentials proposed, and r²SCAN+rVV10, optB88-vdW and RPBE are single points on those structures. optB88-vdW is close kin to rev-vdW-DF2, so their agreement shows little. RPBE has no dispersion, so it binds large fragments too weakly, to the slab and to each other. A star marks what is adsorbed. Energies are electronic, with no zero-point energy unless they say so. PET-MAD ran with D3 dispersion. The slab is Ni64, with its lowest 32 atoms held, in a cell of 0.85 nm² by 27.5 Å, with a dipole correction. Its k-mesh is 2×2 shifted for structures and 3×3 shifted for energies, which are extrapolated from a Gaussian smearing of 0.2 eV. Each energy had a search for lower electronic states. rev-vdW-DF2's also tested for a magnet, and the other methods have spin only where it found one. Each layer is the lowest that was found with every copy whole and touching the slab, and with no atom of the slab over about 1.8 Å from its site. It has to repeat with the cell, so an order that doesn't fit is missed. Copies may not come within bonding distance, of about 1.25 single bonds, except by metal, Si or B atoms, or as bare P. Nothing here tests a layer against breaking up, or against a compound of the film. The cell holds only a few copies, and some counts can't pack evenly in it. So where the binding jumps, and by how much, depends on the cell as well as on the ligand. ", "known_errors": ["Against 9 binding energies of H, O and small molecules on Ru, Rh and Ir, derived from measurements, the mean absolute error was 0.33 eV (29% of the mean size) in rev-vdW-DF2, 0.49 (43%) in r²SCAN+rVV10, 0.33 (29%) in optB88-vdW and 0.29 (25%) in RPBE. In rev-vdW-DF2, all of them were too strong. RPBE's error is mostly that of NH₃ and two alkanes, which it binds too weakly or not at all. In rev-vdW-DF2, 7 differences between them of over 0.2 eV (0.61 on average) were 25% off, and 100% had the right sign. So rev-vdW-DF2 missed our pass mark (0.2 eV and 25%, with differences under 50% off and 85% right in sign). Trends between faces are barely tested. No measured case had a halogen, a precursor or a large ligand, or was on Mo or a compound.", "Against the 7 densest layers seen in vacuum on Ru and Rh, the mean absolute error was 0.10 of a layer (17% of the mean size) in rev-vdW-DF2, 0.14 (23%) in r²SCAN+rVV10, 0.10 (17%) in optB88-vdW and 0.08 (14%) in RPBE. Ours end where one more molecule binds by under 30 kT, partly at assumed temperatures, and Cl's and Br's were 56% and 31% too dense in rev-vdW-DF2, though slow sticking may limit the measured ones. Against 2 measured falls of binding with coverage on Ru, the mean absolute error was 0.18 eV (41% of the mean size) in rev-vdW-DF2, 0.15 (34%) in r²SCAN+rVV10, 0.18 (40%) in optB88-vdW and 0.07 (16%) in RPBE. So rev-vdW-DF2 met our pass mark (20% in the layers, and 0.2 eV and 50% in the falls). No measured case was of a large ligand, or on Mo or a compound.", "For 42 random fragments and faces, a search twice as long from another seed differed by 0.010 eV a copy on average over 216 counts (4% of their mean change with coverage), and 0.24 at worst, where no atom of the slab had moved by over 0.8 Å. Where one had, it was 0.037 eV a copy on average over 69 counts (11% of their mean change with coverage), and 0.23 at worst.", "In 54 random cases with no spin in the narrower cells, VASP's r²SCAN+rVV10 gave the changes in a copy's mean energy with coverage within 0.011 eV of this program's on average (2.4% of their mean size), and 0.05 eV at worst."], "search": "At each count the learned potential PET-MAD began 80 to 96 relaxations, of ordered and random arrangements and of changes to the lowest. Another learned potential also ranked the lowest, with short anneals. DFT relaxed up to 5 of each count, and a lower one may exist.", "reaction": "5 CH4(g) + 2 H2O(g) → acac* + 8.5 H2(g)", "how_to_read": "A further copy's energy is the mean for those added since the row before. Structures have z from the clean slab's highest atom, and leave out H. Distances between copies leave out H.", "clean_face_in_rev-vdW-DF2": {"sides_Å": [[9.89, 0.0], [-4.95, 8.57]], "repeats_of_its_smallest_cell": 16, "work_function_eV": 5.33, "highest_atoms_Å": "Ni 1.24 0.71 -2.00; Ni 0.00 2.85 -2.00; Ni -1.23 5.00 -2.00; Ni -2.47 7.14 -2.00; Ni 3.71 0.71 -2.00; Ni 2.48 2.85 -2.00; Ni 1.24 4.99 -2.00; Ni 0.00 7.14 -2.00; Ni 6.18 0.71 -2.00; Ni 4.95 2.85 -2.00; Ni 3.71 4.99 -2.00; Ni 2.48 7.14 -2.00; Ni 8.66 0.71 -2.00; Ni 7.42 2.85 -2.00; Ni 6.18 4.99 -2.00; Ni 4.95 7.14 -2.00; Ni 0.00 0.00 0.00; Ni -1.23 2.14 0.00; Ni -2.47 4.28 0.00; Ni -3.71 6.42 0.00; Ni 2.47 0.00 0.00; Ni 1.24 2.14 0.00; Ni 0.00 4.28 0.00; Ni -1.23 6.42 0.00; Ni 4.95 0.00 0.00; Ni 3.71 2.14 0.00; Ni 2.47 4.28 0.00; Ni 1.24 6.42 0.00; Ni 7.42 0.00 0.00; Ni 6.18 2.14 0.00; Ni 4.95 4.28 0.00; Ni 3.71 6.42 0.00"}, "layers": [{"copies": 1, "per_nm²": 1.2, "each_further_copy_eV": {"rev-vdW-DF2": 4.24, "r²SCAN+rVV10": 4.37, "optB88-vdW": 4.12, "RPBE": 6.91, "range": "2.79 eV, 57% of their mean size (0.25 eV without RPBE)", "signs": "agree"}, "in_rev-vdW-DF2": {"copies_by_their_bonds": {"C to 1 Ni (×2); C to 2 Ni; O to 2 Ni (×2)": 1}, "bonds_to_the_slab_Å": {"C–Ni": "2.00 to 2.22", "O–Ni": "1.96 to 2.08"}, "mean_bader_charge_e": -0.93, "work_function_eV": 4.29, "moment_of_the_cell_μB": {"clean": 41.45, "with_it": 40.73}, "largest_move_of_a_slab_atom_Å": 0.22, "structure_Å": "C 5.06 2.25 2.91; C 6.12 2.77 1.97; O 6.03 4.09 1.67; C 7.41 2.10 1.93; C 8.71 2.77 1.97; C 9.77 2.24 2.91; O 8.81 4.08 1.67"}}, {"copies": 2, "per_nm²": 2.4, "each_further_copy_eV": {"rev-vdW-DF2": 4.49, "r²SCAN+rVV10": 4.77, "optB88-vdW": 4.24, "RPBE": 7.36, "range": "3.12 eV, 60% of their mean size (0.53 eV without RPBE)", "signs": "agree"}, "mean_of_all_copies_eV": {"rev-vdW-DF2": 4.36, "r²SCAN+rVV10": 4.57, "optB88-vdW": 4.18, "RPBE": 7.14}, "in_rev-vdW-DF2": {"copies_by_their_bonds": {"C to 1 Ni (×3); O to 1 Ni; O to 2 Ni": 2}, "bonds_to_the_slab_Å": {"C–Ni": "1.98 to 2.31", "O–Ni": "1.95 to 2.03"}, "to_the_nearest_other_copy_Å": "3.06", "mean_bader_charge_e": -0.88, "work_function_eV": 4.07, "moment_of_the_cell_μB": {"clean": 41.45, "with_it": 40.15}, "largest_move_of_a_slab_atom_Å": 0.13, "structure_Å": "C 1.58 1.51 2.91; C 0.59 2.03 1.90; O -0.43 1.16 1.60; C 0.09 3.42 2.00; C 0.91 4.56 2.24; C 0.37 5.73 3.03; O 2.20 4.56 2.00; C 6.53 1.51 2.91; C 5.54 2.03 1.90; O 4.52 1.16 1.60; C 5.04 3.42 2.00; C 5.86 4.56 2.24; C 5.31 5.72 3.03; O 7.14 4.56 2.00"}}, {"copies": 3, "per_nm²": 3.5, "each_further_copy_eV": {"rev-vdW-DF2": 5.5, "r²SCAN+rVV10": 5.44, "optB88-vdW": 5.2, "RPBE": 8.32, "range": "3.12 eV, 51% of their mean size (0.30 eV without RPBE)", "signs": "agree"}, "mean_of_all_copies_eV": {"rev-vdW-DF2": 4.74, "r²SCAN+rVV10": 4.86, "optB88-vdW": 4.52, "RPBE": 7.53}, "in_rev-vdW-DF2": {"copies_by_their_bonds": {"C to 1 Ni; C to 2 Ni; O to 1 Ni; O to 2 Ni": 1, "C to 1 Ni (×2); C to 3 Ni; O to 1 Ni (×2)": 1, "O to 1 Ni; O to 3 Ni": 1}, "bonds_to_the_slab_Å": {"C–Ni": "2.02 to 2.34", "O–Ni": "1.94 to 2.08"}, "to_the_nearest_other_copy_Å": "2.70 to 2.72", "mean_bader_charge_e": -0.8, "work_function_eV": 3.17, "moment_of_the_cell_μB": {"clean": 41.45, "with_it": 40.64}, "largest_move_of_a_slab_atom_Å": 0.15, "structure_Å": "C 0.04 3.14 3.09; C -0.73 3.86 2.01; O -1.88 3.26 1.64; C -0.63 5.30 1.84; C 0.44 5.99 2.60; C 0.37 6.16 4.09; O 1.44 6.41 2.00; C 4.81 2.71 2.83; C 3.61 2.80 1.93; O 3.01 3.97 1.89; C 2.78 1.59 1.66; C 3.21 0.27 2.13; C 2.55 -0.25 3.37; O 4.45 -0.13 1.95; C 2.64 8.87 3.31; C 3.61 7.88 2.75; O 3.70 7.87 1.44; C 4.34 7.04 3.57; C 5.39 6.15 3.23; C 6.01 5.39 4.39; O 5.92 5.98 2.09"}}, {"copies": 4, "per_nm²": 4.7, "each_further_copy_eV": {"rev-vdW-DF2": 6.89, "r²SCAN+rVV10": 7.22, "optB88-vdW": 6.22, "RPBE": 8.48, "range": "2.26 eV, 31% of their mean size (1.00 eV without RPBE)", "signs": "agree"}, "mean_of_all_copies_eV": {"rev-vdW-DF2": 5.28, "r²SCAN+rVV10": 5.45, "optB88-vdW": 4.94, "RPBE": 7.77}, "in_rev-vdW-DF2": {"copies_by_their_bonds": {"O to 1 Ni; O to 3 Ni": 1, "O to 2 Ni": 1, "O to 1 Ni": 1, "O to 1 Ni; O to 2 Ni": 1}, "bonds_to_the_slab_Å": {"O–Ni": "1.97 to 2.16"}, "to_the_nearest_other_copy_Å": "2.83 to 2.99", "mean_bader_charge_e": -0.63, "work_function_eV": 4.0, "moment_of_the_cell_μB": {"clean": 41.45, "with_it": 42.51}, "largest_move_of_a_slab_atom_Å": 0.24, "structure_Å": "C 3.55 2.63 3.02; C 2.52 1.65 2.64; O 2.46 1.44 1.32; C 1.67 1.05 3.53; C 0.44 0.38 3.26; C -0.35 -0.05 4.46; O -0.08 0.19 2.12; C 8.01 -2.27 2.44; C 6.86 -1.37 2.73; O 6.27 -0.86 1.65; C 6.51 -1.18 4.05; C 5.43 -0.45 4.67; C 5.40 -0.52 6.19; O 4.56 0.20 4.08; C 8.36 6.49 2.56; C 7.01 6.08 3.05; O 6.07 5.96 2.17; C 6.89 5.83 4.42; C 5.80 5.31 5.18; C 6.06 5.04 6.66; O 4.66 5.03 4.74; C 1.09 4.23 4.39; C 0.23 3.85 3.20; O 0.62 4.18 2.03; C -0.97 3.22 3.56; C -2.08 2.81 2.84; C -3.25 2.30 3.59; O -2.24 2.88 1.53"}}], "denser_layers": "The search stopped once further copies bound over 3.5 eV more weakly than a lone one on PET-MAD. The last rows may lie past any real saturation.", "whether_the_methods_agree_on_further_copies": {"margin_eV": 0.05, "on_each_member's_sign": {"agree": 4, "disagree": 0}, "on_each_pair's_order": {"agree": 6, "disagree": 0}}, "run_times": ["a search for a fragment's layers with the learned potential PET-MAD (134 atoms): 3,793 s on 16 vCPUs (Intel Xeon).", "anneals by molecular dynamics, and relaxations with a learned potential, and not DFT, 4 runs (78 to 120 atoms): 93 to 112 s each on one shared H100.", "relaxations with a learned potential, and not DFT, 4 runs (78 to 120 atoms): 1 to 2 s each on one shared H100.", "rev-vdW-DF2 relaxation of a slab in our DFT code, 19 runs (64 to 120 atoms): 78 to 1,808 s each on 16 vCPUs (AMD EPYC, Intel Xeon).", "rev-vdW-DF2 single point on a slab in our DFT code, with a search for lower electronic states, 4 runs (64 to 92 atoms): 178 to 412 s each on 16 vCPUs (AMD EPYC, Intel Xeon).", "r²SCAN+rVV10 single point on a slab in our DFT code, with a search for lower electronic states, 3 runs (64 to 92 atoms): 730 to 1,019 s each on 16 vCPUs (AMD EPYC, Intel Xeon).", "optB88-vdW single point on a slab in our DFT code, with a search for lower electronic states, 3 runs (64 to 92 atoms): 243 to 662 s each on 16 vCPUs (AMD EPYC, Intel Xeon).", "RPBE single point on a slab in our DFT code, with a search for lower electronic states, 3 runs (64 to 92 atoms): 162 to 182 s each on 16 vCPUs (AMD EPYC).", "rev-vdW-DF2 single point on a slab in our DFT code, with a search for lower electronic states, 2 runs (106 to 120 atoms): 130 to 222 s each on 32 vCPUs (AMD EPYC, Intel Xeon).", "r²SCAN+rVV10 single point on a slab in our DFT code, with a search for lower electronic states, 2 runs (106 to 120 atoms): 385 to 945 s each on 32 vCPUs (AMD EPYC, Intel Xeon).", "optB88-vdW single point on a slab in our DFT code, with a search for lower electronic states, 2 runs (106 to 120 atoms): 212 to 305 s each on 32 vCPUs (Intel Xeon).", "RPBE single point on a slab in our DFT code, with a search for lower electronic states, 2 runs (106 to 120 atoms): 115 to 126 s each on 32 vCPUs (AMD EPYC, Intel Xeon)."]}